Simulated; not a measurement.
{"material": "amorphous SiO₂/largely crystalline HfO₂ with an oxide layer of 75% Ga and 25% Y", "family": "dipole layers between amorphous silica and largely crystalline hafnia", "design": {"dopant": "Ga", "codopant": "Y", "share": 25}, "added_cations_1e14_per_cm2": {"Ga": 5.44, "Y": 1.81}, "method": "Learned potentials made this structure. NEP89 quenched the two films, and PET-MAD relaxed them, and then, with every mass set to 25 u, melted the middle of the stack at 5000 K, held it at 3200 K for 4.5 ps, cooled it to 1400 K in 9 ps and then to 100 K, and relaxed it. r²SCAN at 500 eV (PAW, Γ point, dipole correction) then relaxed it for up to 12 steps, towards 0.12 eV/Å. Atoms tagged 0 stayed where the potentials put them, and those tagged 2 moved as one body. The undoped stacks' and crystalline oxides' values were calculated beforehand in the DFT code, with the same PAW files. A threshold shift is the vacuum step of a blank, which is the same stack with a layer of HfO₂, less this stack's.", "check_against_measurements": "This method missed its check: for six elements, differences between mean shifts were 0.32 V off, where 0.25 was allowed and predicting no change gives 0.44. That supports a large change's direction, and not its size. The other quantities are unchecked. No measured shift was compared for Ga. Measured with Y alone, in other stacks: −0.14 V for 0.1 nm of its oxide, and −0.22 V for 0.7 nm (Zheng et al., IEEE Transactions on Electron Devices, 2022).", "limits": "There is no silicon channel, gate metal or fixed charge, and the layer was put at the interface by hand. The potentials have no explicit long-range electrostatics. PET-MAD's energies favour large dipoles more than r²SCAN's do, so it probably exaggerates differences between layers. The slab's free faces can set its gap. The melt's height is fixed by an assumed volume for each oxide, which the added thickness mostly repeats.", "note": "This is one small glass. Its step scatters from glass to glass by 0.6 to 1.2 V, depending on the layer, so only the mean of many is a prediction. A state's shares are as the DFT code divides it among the atoms, and another division would give other shares.", "zero_of_the_shifts": "The blank only adds HfO₂ to HfO₂, which should shift nothing, yet its vacuum step lies 0.26 ± 0.05 V from that of the stack with no layer, for an unknown cause. So the zero of these shifts is unsure by about that much, and those from the blank were mostly more negative than the measured ones. This layer's mean shift is negative from the blank and positive from the stack with no layer, so the calculation doesn't show which way it moves a threshold.", "threshold_shift_of_all_cells_V": {"mean": -0.03, "standard_error": 0.063, "cells": 128, "mean_from_the_stack_with_no_layer": 0.234}, "r2SCAN": {"vacuum_step_hafnia_less_silica_eV": -2.159, "slab_gap_eV": 3.542, "highest_filled_state_shares": {"Si": 0.01, "O": 0.94, "Hf": 0.0, "Ga": 0.05, "Y": 0.0}, "lowest_empty_state_shares": {"Si": 0.0, "O": 0.41, "Hf": 0.59, "Ga": 0.0, "Y": 0.0}, "threshold_shift_V": 0.74, "largest_force_left_eV_per_angstrom": 0.086, "dopants": {"Ga": {"effective_coordination_number": 3.9, "oxygen_bond_angstrom": 1.846, "share_of_its_oxygens_on_Si": 0.7, "share_of_its_oxygens_on_Hf": 0.3}, "Y": {"effective_coordination_number": 5.51, "oxygen_bond_angstrom": 2.31, "share_of_its_oxygens_on_Si": 0.77, "share_of_its_oxygens_on_Hf": 0.23}}, "Si_O_Si_bridges": 38, "oxygens_on_one_Si": 21, "O_O_bonds": 0}, "structure_from_the_learned_potentials": {"cell_angstrom": [10.5, 10.5, 29.0], "elements": "Si O O Si Si Si Si O O Si Si O Si O O O O O O Si O O Si O O O O Si O Si O Si O O O O O O Si O O O Si O Si O Si Si O Si O Si Si O O Si O O O O O O O Si O Si O O O O O O O O O Hf Hf Hf O O O Hf O Hf O Hf O Hf Hf Hf O O O Hf O O Hf Hf O O Hf Hf O O O Hf O O Hf O O Hf O O O O O Hf Hf O O Hf O O Hf O O Hf Hf O O O O O O O O O O O Hf O O O Ga O O O O O O Ga O Ga Ga O Y O O Y O O Ga Ga", "tags": "00011000001101010111011001100101111101110100111110001101111001001010101012121222221222212211211211212121112211121121212211221222211121121121112211111111111111111111", "positions_angstrom": [[0.76, 0.581, 6.008], [4.452, 4.374, 8.174], [8.65, 3.185, 6.897], [4.037, 1.392, 15.652], [2.531, 8.247, 16.942], [4.683, 7.5, 6.707], [5.706, 1.906, 6.1], [0.191, 9.733, 6.714], [2.17, 0.05, 5.355], [8.631, 1.666, 6.308], [6.999, 6.927, 10.913], [3.845, 6.963, 10.804], [9.533, 9.768, 7.857], [1.147, 3.706, 14.098], [4.379, 6.017, 6.094], [2.302, 6.819, 17.742], [1.183, 1.844, 6.933], [8.906, 4.795, 11.766], [8.584, 2.48, 10.68], [9.645, 1.186, 14.229], [5.341, 3.475, 5.836], [5.674, 10.095, 9.393], [4.416, 5.594, 11.542], [3.704, 10.429, 7.61], [3.813, 7.754, 8.063], [4.432, 10.31, 11.704], [10.405, 9.131, 11.713], [9.352, 4.511, 7.501], [2.787, 3.875, 6.197], [0.18, 4.96, 14.501], [4.206, 8.718, 5.717], [9.014, 5.962, 12.954], [10.31, 9.942, 9.27], [8.439, 7.098, 11.687], [1.172, 9.1, 17.253], [7.101, 0.153, 11.62], [7.197, 1.58, 5.557], [6.334, 8.366, 11.217], [3.156, 4.455, 9.17], [6.047, 5.757, 11.464], [8.646, 0.603, 7.55], [3.83, 4.356, 10.624], [1.56, 3.396, 7.144], [2.054, 3.38, 8.69], [2.982, 7.306, 9.428], [0.132, 6.177, 13.388], [0.835, 9.514, 10.466], [3.302, 0.885, 11.192], [1.85, 8.378, 9.837], [7.62, 7.162, 7.856], [9.89, 1.242, 5.314], [4.726, 0.668, 8.64], [5.836, 9.862, 10.99], [1.859, 0.243, 10.906], [8.622, 8.436, 7.853], [9.55, 3.786, 10.642], [7.178, 6.754, 9.338], [3.938, 1.477, 9.811], [3.102, 2.11, 12.317], [9.582, 4.357, 9.097], [0.354, 4.46, 6.865], [6.265, 3.038, 12.781], [4.675, 0.869, 5.38], [4.265, 4.461, 6.549], [0.572, 3.47, 11.104], [3.661, 10.243, 5.985], [2.358, 5.869, 9.018], [8.454, 5.859, 7.272], [9.025, 4.672, 14.26], [5.608, 1.663, 7.717], [4.057, 5.005, 13.008], [6.298, 7.531, 6.969], [10.203, 5.01, 20.049], [6.562, 1.565, 23.683], [4.839, 8.5, 20.095], [5.124, 1.564, 22.157], [6.016, 1.874, 18.349], [10.379, 5.059, 22.153], [6.236, 10.313, 21.87], [9.006, 5.058, 23.621], [3.71, 6.819, 21.678], [10.374, 1.563, 22.154], [10.14, 3.564, 17.918], [5.121, 8.565, 22.163], [3.708, 10.317, 21.675], [7.709, 10.312, 23.255], [8.968, 3.304, 21.67], [3.298, 7.09, 19.552], [7.712, 6.812, 23.256], [7.712, 3.309, 23.253], [0.636, 1.016, 17.373], [3.84, 8.87, 17.802], [3.75, 8.569, 23.635], [0.991, 2.717, 16.346], [7.692, 4.768, 19.322], [8.962, 6.814, 21.671], [3.921, 10.269, 19.463], [8.249, 10.182, 19.671], [1.31, 8.564, 23.682], [4.974, 6.419, 18.576], [2.459, 6.814, 23.26], [9.077, 3.218, 19.515], [6.245, 3.312, 21.862], [10.17, 1.389, 20.034], [5.502, 7.778, 13.719], [3.216, 3.157, 19.458], [0.995, 3.311, 21.862], [6.567, 5.06, 23.683], [0.876, 5.257, 18.194], [9.125, 10.027, 17.942], [2.962, 8.149, 15.428], [2.461, 3.311, 23.256], [6.032, 8.264, 16.19], [2.286, 8.963, 19.764], [0.988, 6.813, 21.869], [7.022, 3.097, 17.114], [0.986, 10.315, 21.869], [8.728, 6.669, 19.449], [2.457, 10.315, 23.259], [9.002, 8.564, 23.626], [4.991, 3.707, 18.707], [6.024, 8.206, 18.201], [3.752, 1.564, 23.632], [3.717, 3.31, 21.674], [6.347, 5.029, 17.743], [6.237, 6.814, 21.872], [1.315, 5.061, 23.682], [10.373, 8.564, 22.155], [5.128, 5.061, 22.159], [0.615, 5.022, 16.06], [7.658, 1.72, 19.54], [10.07, 8.895, 20.064], [8.958, 10.314, 21.668], [6.453, 5.269, 15.691], [4.809, 1.587, 20.045], [6.562, 8.563, 23.686], [2.522, 5.156, 19.735], [7.49, 8.328, 19.734], [1.31, 1.567, 23.684], [9.63, 10.114, 14.81], [0.796, 10.328, 19.146], [7.424, 6.752, 17.816], [3.756, 5.062, 23.628], [9.002, 1.558, 23.628], [10.264, 10.098, 16.518], [2.474, 1.724, 15.481], [8.261, 7.095, 14.035], [2.213, 3.527, 17.783], [9.65, 2.235, 15.456], [4.4, 1.274, 17.268], [10.119, 6.76, 18.149], [4.484, 3.24, 13.238], [8.159, 1.4, 13.618], [6.606, 6.943, 14.907], [4.615, 8.796, 14.918], [6.176, 10.278, 18.635], [8.62, 9.084, 12.776], [0.292, 1.252, 13.138], [4.864, 2.679, 14.986], [7.335, 3.291, 14.915], [4.539, 0.092, 14.867], [2.388, 1.156, 19.475], [7.456, 1.948, 11.943], [1.241, 2.682, 12.559]]}, "structure_after_r2SCAN": {"cell_angstrom": [10.5, 10.5, 29.0], "elements": "Si O O Si Si Si Si O O Si Si O Si O O O O O O Si O O Si O O O O Si O Si O Si O O O O O O Si O O O Si O Si O Si Si O Si O Si Si O O Si O O O O O O O Si O Si O O O O O O O O O Hf Hf Hf O O O Hf O Hf O Hf O Hf Hf Hf O O O Hf O O Hf Hf O O Hf Hf O O O Hf O O Hf O O Hf O O O O O Hf Hf O O Hf O O Hf O O Hf Hf O O O O O O O O O O O Hf O O O Ga O O O O O O Ga O Ga Ga O Y O O Y O O Ga Ga", "tags": "00011000001101010111011001100101111101110100111110001101111001001010101012121222221222212211211211212121112211121121212211221222211121121121112211111111111111111111", "positions_angstrom": [[0.76, 0.581, 6.008], [4.452, 4.374, 8.174], [8.65, 3.185, 6.897], [4.004, 1.401, 15.506], [2.472, 8.28, 16.73], [4.683, 7.5, 6.707], [5.706, 1.906, 6.1], [0.191, 9.733, 6.714], [2.17, 0.05, 5.355], [8.631, 1.666, 6.308], [7.007, 6.888, 10.862], [3.865, 6.991, 10.772], [9.533, 9.768, 7.857], [1.071, 3.662, 13.986], [4.379, 6.017, 6.094], [2.282, 6.852, 17.534], [1.183, 1.844, 6.933], [8.811, 4.655, 11.745], [8.532, 2.415, 10.55], [9.531, 1.198, 14.108], [5.341, 3.475, 5.836], [5.662, 10.068, 9.38], [4.402, 5.63, 11.541], [3.704, 10.429, 7.61], [3.813, 7.754, 8.063], [4.401, 10.232, 11.67], [10.423, 9.053, 11.672], [9.352, 4.511, 7.501], [2.787, 3.875, 6.197], [0.148, 4.959, 14.369], [4.206, 8.718, 5.717], [8.972, 5.904, 12.834], [10.298, 9.949, 9.267], [8.508, 6.992, 11.513], [1.1, 9.103, 17.045], [7.055, 0.172, 11.612], [7.197, 1.58, 5.557], [6.484, 8.386, 11.209], [3.155, 4.459, 9.166], [6.04, 5.77, 11.476], [8.646, 0.603, 7.55], [3.83, 4.379, 10.623], [1.56, 3.396, 7.144], [2.054, 3.38, 8.69], [2.981, 7.303, 9.406], [0.086, 6.146, 13.236], [0.834, 9.489, 10.435], [3.292, 0.839, 11.178], [1.849, 8.376, 9.792], [7.62, 7.162, 7.856], [9.89, 1.242, 5.314], [4.726, 0.668, 8.64], [5.83, 9.838, 10.974], [1.842, 0.224, 10.882], [8.622, 8.436, 7.853], [9.507, 3.709, 10.59], [7.087, 6.716, 9.29], [3.947, 1.464, 9.821], [3.066, 2.073, 12.281], [9.582, 4.357, 9.097], [0.354, 4.46, 6.865], [6.154, 3.066, 12.628], [4.675, 0.869, 5.38], [4.265, 4.461, 6.549], [0.528, 3.407, 11.045], [3.661, 10.243, 5.985], [2.352, 5.868, 9.014], [8.454, 5.859, 7.272], [8.992, 4.695, 14.205], [5.608, 1.663, 7.717], [4.008, 5.043, 12.998], [6.298, 7.531, 6.969], [10.177, 5.058, 19.833], [6.519, 1.616, 23.46], [4.8, 8.57, 19.868], [5.081, 1.615, 21.934], [5.992, 1.922, 18.146], [10.336, 5.11, 21.93], [6.193, 10.364, 21.647], [8.964, 5.109, 23.398], [3.667, 6.87, 21.454], [10.331, 1.615, 21.931], [10.141, 3.581, 17.728], [5.079, 8.616, 21.939], [3.665, 10.368, 21.451], [7.666, 10.364, 23.032], [8.926, 3.355, 21.446], [3.273, 7.145, 19.334], [7.669, 6.863, 23.032], [7.67, 3.36, 23.03], [0.636, 1.012, 17.166], [3.791, 8.902, 17.577], [3.708, 8.62, 23.412], [0.971, 2.731, 16.153], [7.677, 4.84, 19.121], [8.919, 6.865, 21.447], [3.869, 10.33, 19.218], [8.187, 10.239, 19.467], [1.267, 8.615, 23.459], [4.956, 6.474, 18.388], [2.416, 6.865, 23.036], [9.035, 3.272, 19.294], [6.202, 3.363, 21.638], [10.121, 1.437, 19.818], [5.344, 7.739, 13.528], [3.194, 3.196, 19.245], [0.953, 3.363, 21.639], [6.525, 5.111, 23.459], [0.866, 5.29, 18.003], [9.094, 10.1, 17.761], [2.87, 8.209, 15.206], [2.418, 3.363, 23.033], [5.965, 8.295, 15.972], [2.248, 9.012, 19.535], [0.946, 6.865, 21.646], [7.023, 3.153, 16.948], [0.944, 10.366, 21.645], [8.718, 6.748, 19.219], [2.414, 10.366, 23.036], [8.96, 8.615, 23.402], [4.976, 3.756, 18.516], [5.998, 8.263, 17.984], [3.709, 1.615, 23.408], [3.674, 3.361, 21.45], [6.318, 5.089, 17.563], [6.194, 6.866, 21.648], [1.273, 5.112, 23.459], [10.33, 8.616, 21.932], [5.085, 5.112, 21.935], [0.636, 5.056, 15.898], [7.603, 1.783, 19.362], [10.018, 8.914, 19.848], [8.916, 10.366, 21.445], [6.354, 5.302, 15.523], [4.779, 1.631, 19.831], [6.52, 8.614, 23.462], [2.511, 5.194, 19.527], [7.447, 8.378, 19.529], [1.267, 1.618, 23.46], [9.451, 10.116, 14.657], [0.746, 10.365, 18.942], [7.399, 6.815, 17.601], [3.713, 5.114, 23.404], [8.959, 1.61, 23.404], [10.213, 10.121, 16.319], [2.446, 1.714, 15.287], [8.138, 7.055, 13.824], [2.194, 3.545, 17.583], [9.605, 2.206, 15.359], [4.333, 1.282, 17.133], [10.099, 6.78, 17.907], [4.402, 3.258, 13.143], [8.076, 1.551, 13.513], [6.487, 6.949, 14.706], [4.533, 8.824, 14.719], [6.173, 10.329, 18.403], [8.587, 9.022, 12.607], [0.196, 1.195, 13.034], [4.828, 2.703, 14.886], [7.25, 3.344, 14.754], [4.556, 0.122, 14.72], [2.34, 1.198, 19.279], [7.371, 1.986, 11.82], [1.194, 2.59, 12.476]]}, "run_times": ["melt and quench of 2 cells with the learned potential PET-MAD, 64 runs (164 atoms): 2,656 to 9,174 s each on 4 vCPUs (AMD EPYC, Intel Xeon).", "r²SCAN relaxation, 128 runs (164 atoms): 116 to 869 s each on 16 vCPUs (AMD EPYC, Intel Xeon).", "HSE06 single point, 4 runs (164 atoms): 796 to 1,583 s each on 16 vCPUs (Intel Xeon)."]}